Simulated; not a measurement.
{"formula": "Y2ZrCo9", "space_group": "R-3m", "property": "electric field gradients and quadrupole couplings", "method": {"name": "r²SCAN", "program": "dft", "known_error": "In our tests on 74 crystals, none a known magnet or with a U, 83 quadrupole couplings lay typically 10% from the measured ones, but small ones can be far off, and in four salts with nearly degenerate d orbitals Fe's Mössbauer splittings were mostly 1.6 to 3 times too large."}, "notes": ["The gradients are for atoms at rest. Vzz is the tensor's principal value of largest size. A coupling is the size of eQVzz/h, for the isotope's tabulated quadrupole moment Q (Stone, IAEA, INDC(NDS)-0833, 2021). A site's number counts its element's sites in the structure's order.", "The gradients are those of the magnetic state, whose order, uneven filling of the orbitals or slight distortion can give a site a gradient or an asymmetry that the structure's symmetry forbids. Where it makes a site's atoms differ, the largest is given. An NQR line leaves out the hyperfine field of that order, which would split it.", "The remaining notes are on the crystal's structure and ground state.", "r²SCAN puts the magnetic metals Cr, Fe and Co too low in energy beside many of their compounds, so one that has been made can seem unstable, most of all where that element is among its competing phases.", "r²SCAN can give a metal moments that are too large, or that the real one lacks, and can choose the wrong order."], "caution": "Some of these results are doubtful; see the notes after them.", "structure": {"cell": {"a": 4.92, "c": 24.335}, "sites": [["Y", "6c", 0, 0, 0.141], ["Zr", "3a", 0, 0, 0], ["Co", "3b", 0, 0, 0.5], ["Co", "6c", 0, 0, 0.3294], ["Co", "18h", 0.1714, 0.8286, 0.2535]], "relaxed_in": "r²SCAN", "starting_structure": "a calculated one from the Alexandria database"}, "values": {"sites": {"Y": {"Vzz_1e21_V_per_m2": -1.43, "asymmetry": 0.0}, "Zr": {"Vzz_1e21_V_per_m2": 8.38, "asymmetry": 0.0, "isotope": "91Zr", "quadrupole_coupling_size_MHz": 35.6, "highest_NQR_line_MHz": 10.7}, "Co1": {"Vzz_1e21_V_per_m2": -4.39, "asymmetry": 0.0, "Vzz_axis": "along c", "isotope": "59Co", "quadrupole_coupling_size_MHz": 44.6, "highest_NQR_line_MHz": 9.55}, "Co2": {"Vzz_1e21_V_per_m2": -2.74, "asymmetry": 0.0, "Vzz_axis": "along c", "isotope": "59Co", "quadrupole_coupling_size_MHz": 27.8, "highest_NQR_line_MHz": 5.96}, "Co3": {"Vzz_1e21_V_per_m2": 5.1, "asymmetry": 0.71, "Vzz_axis": "at right angles to c", "isotope": "59Co", "quadrupole_coupling_size_MHz": 51.8, "highest_NQR_line_MHz": 10.5}}}, "ground_state": {"method": "r²SCAN", "program": "dft", "energy_above_hull_meV_per_atom": 87, "magnetic_order": "ferromagnetic"}, "notes_on_the_results": {"notes": ["By Löwdin's projections, Co1's d orbitals hold 7.81 electrons, and dxy + dx²−y² − (dxz + dyz)/2 − dz² is +0.09, with z along the axis of Vzz; Co2's d orbitals hold 7.77 electrons, and dxy + dx²−y² − (dxz + dyz)/2 − dz² is +0.06, with z along the axis of Vzz; Co3's d orbitals hold 7.78 electrons, and dxy + dx²−y² − (dxz + dyz)/2 − dz² is +0.02, with z along the axis of Vzz. These counts move charge from anions to cations, so they compare only between sites with like neighbours, and to about 0.03 electron. A positive imbalance makes Vzz more positive, but uneven p orbitals, which aren't counted, often outweigh it.", "At Y and Zr, a coarser mesh of k-points may change the gradient by up to a quarter, or by 0.04 × 10²¹ V/m² where it is small."]}, "run_times": {"this_property": ["r²SCAN single point with electric field gradients, 2 runs (12 atoms, spin-polarised): 39 s (500 k-points) and 78 s (1,323 k-points) on 16 vCPUs (Intel Xeon).", "r²SCAN single point (12 atoms, 512 k-points, spin-polarised): 39 s on 16 vCPUs (AMD EPYC).", "Together these used 42 vCPU-minutes."]}}